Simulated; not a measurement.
{"formula": "Ba6Nb2O11", "space_group": "P1", "property": "Seebeck coefficient against doping and temperature", "of": {"carriers": "electrons"}, "method": {"name": "Boltzmann equation at a constant relaxation time, on r²SCAN's bands with spin–orbit coupling", "program": "The DFT code and BoltzTraP2 26.3.1", "known_error": "In our only tests with gaps over 1 eV in r²SCAN, on three oxides and TiCoSb, whose gaps reach 2.2 eV, it fell short of all 14 measured coefficients, typically by a third. Our checks add no k-points between the lines that a note describes, so a value can occasionally be off by several times what they show, above all where many bands cross near an edge, as in a supercell."}, "notes": ["Each mass is that of one parabolic band with as many electrons and the same conductivity or Seebeck coefficient.", "While one sign of carrier conducts, the coefficient depends on how the relaxation time changes with energy, and not on its length. The second set of values has scattering in proportion to the density of states, which in doped crystals missed measurements by more, nearly always falling short, and sometimes had the wrong sign.", "The highest power factor is sought among the dopings of 10¹⁷ to 10²¹ per cm³ that give the coefficient the carriers' own sign, and leave the Fermi level within 0.5 eV of the gap.", "Doping only moves the Fermi level in the static crystal's bands, which is crude at 10²¹ per cm³. Phonon drag and polarons are left out, and whether the crystal can be so doped or so heated isn't calculated.", "The remaining notes are on the crystal's structure and ground state.", "In a wide-gap oxide of Ti, V, Nb, Ta, Mo or W, the gap in r²SCAN is typically 0 to 15% below the measured edge of absorption, by our tests."], "caution": "Some of these results are doubtful; see the notes after them.", "structure": {"cell": {"a": 6.188, "b": 6.196, "c": 20.402, "alpha": 91.09, "beta": 97.44, "gamma": 119.54}, "sites": [["Ba", "1a", 0, 0, 0], ["Ba", "1a", 0.0391, 0.4949, 0.6838], ["Ba", "1a", 0.1097, 0.0774, 0.1837], ["Ba", "1a", 0.1797, 0.0384, 0.3732], ["Ba", "1a", 0.2681, 0.6294, 0.8735], ["Ba", "1a", 0.3885, 0.1807, 0.7159], ["Ba", "1a", 0.4752, 0.7615, 0.2161], ["Ba", "1a", 0.5282, 0.7223, 0.4058], ["Ba", "1a", 0.6174, 0.2939, 0.9053], ["Ba", "1a", 0.659, 0.8078, 0.5894], ["Ba", "1a", 0.7249, 0.3666, 0.0888], ["Ba", "1a", 0.9385, 0.4379, 0.5006], ["Nb", "1a", 0.2952, 0.1173, 0.5447], ["Nb", "1a", 0.3641, 0.6821, 0.0447], ["Nb", "1a", 0.7561, 0.3992, 0.2947], ["Nb", "1a", 0.8281, 0.8347, 0.7946], ["O", "1a", 0.0058, 0.5313, 0.3712], ["O", "1a", 0.0275, 0.4567, 0.9885], ["O", "1a", 0.1259, 0.8378, 0.6024], ["O", "1a", 0.1973, 0.9927, 0.8256], ["O", "1a", 0.1991, 0.7991, 0.1048], ["O", "1a", 0.2346, 0.3456, 0.6014], ["O", "1a", 0.3136, 0.4092, 0.1038], ["O", "1a", 0.3648, 0.8955, 0.4895], ["O", "1a", 0.4165, 0.9578, 0.9868], ["O", "1a", 0.4411, 0.4004, 0.2946], ["O", "1a", 0.4591, 0.6219, 0.7634], ["O", "1a", 0.4641, 0.387, 0.4854], ["O", "1a", 0.5226, 0.5571, 0.985], ["O", "1a", 0.5734, 0.0609, 0.3259], ["O", "1a", 0.6245, 0.2343, 0.6042], ["O", "1a", 0.7032, 0.9018, 0.0988], ["O", "1a", 0.7678, 0.9583, 0.8715], ["O", "1a", 0.8066, 0.2653, 0.2181], ["O", "1a", 0.8288, 0.5202, 0.7948], ["O", "1a", 0.8851, 0.738, 0.2636], ["O", "1a", 0.8872, 0.01, 0.7181], ["O", "1a", 0.9589, -0.0014, 0.4858]], "relaxed_in": "r²SCAN", "starting_structure": "a guess, made by putting other elements into another crystal's structure, and relaxing or resizing it with learned potentials"}, "values": {"net_doping_per_cm3": [1e+18, 1e+19, 1e+20, 1e+21], "seebeck_coefficient_microvolt_per_K": {"300 K": [-619, -422, -230, -82], "600 K": [-705, -507, -310, -121], "900 K": [-743, -545, -347, -150]}, "seebeck_coefficient_with_scattering_by_density_of_states_microvolt_per_K": {"300 K": [-567, -369, -176, 0], "600 K": [-648, -450, -252, -65], "900 K": [-696, -498, -300, -106]}, "seebeck_coefficient_by_axis_microvolt_per_K": {"best conducting": {"300 K": [-619, -421, -228, -71], "600 K": [-697, -499, -302, -111], "900 K": [-734, -536, -338, -140]}, "second": {"300 K": [-620, -423, -234, -104], "600 K": [-720, -522, -326, -139], "900 K": [-758, -559, -361, -164]}, "third": {"300 K": [null, null, null, null], "600 K": [null, null, null, null], "900 K": [null, null, null, null]}}, "conductivity_over_relaxation_time_1e18_per_ohm_m_s": {"300 K": [0.012, 0.12, 1.1, 7.9], "600 K": [0.0074, 0.074, 0.71, 5.5], "900 K": [0.0049, 0.049, 0.48, 3.9]}, "conductivity_over_relaxation_time_by_axis_1e18_per_ohm_m_s": {"best conducting": {"300 K": [0.025, 0.25, 2.4, 16], "600 K": [0.015, 0.15, 1.5, 11], "900 K": [0.0097, 0.097, 0.95, 7.5]}, "second": {"300 K": [0.0095, 0.095, 0.91, 6.8], "600 K": [0.0064, 0.064, 0.62, 5.1], "900 K": [0.0046, 0.046, 0.45, 3.9]}, "third": {"300 K": [null, null, null, null], "600 K": [null, null, null, null], "900 K": [null, null, null, null]}}, "fermi_level_above_the_conduction_band_bottom_eV": {"300 K": [-0.12, -0.06, 0.0, 0.1], "600 K": [-0.32, -0.2, -0.08, 0.06], "900 K": [-0.54, -0.36, -0.18, 0.02]}, "conductivity_mass_in_electron_masses": {"300 K": [2.4, 2.4, 2.5, 3.6], "600 K": [3.8, 3.8, 3.9, 5.2], "900 K": [5.7, 5.7, 5.8, 7.1]}, "seebeck_mass_in_electron_masses": {"300 K": [2.7, 2.7, 2.7, 2.9], "600 K": [2.6, 2.6, 2.6, 2.3], "900 K": [2.3, 2.3, 2.3, 2.0]}, "highest_power_factor_over_relaxation_time_1e10_W_per_m_K2_s": {"300 K": 6.9, "600 K": 9.9, "900 K": 9.7}, "doping_at_that_power_factor_per_cm3": {"300 K": 3e+20, "600 K": 4e+20, "900 K": 6e+20}, "seebeck_coefficient_at_that_power_factor_microvolt_per_K": {"300 K": -153, "600 K": -186, "900 K": -196}, "gap_of_these_bands_eV": 3.91}, "ground_state": {"method": "r²SCAN", "program": "dft", "energy_above_hull_meV_per_atom": 0, "magnetic_order": "none"}, "notes_on_the_results": {"notes": ["The bands have a gap of 3.91 eV, against a gap of 3.91 eV without spin–orbit coupling.", "The sums count the calculated bands' states within 1.2 eV of the band edges, with BoltzTraP2's limit on the Fermi function's argument (fd._FD_XMAX) set to 60. For the second set, our script finds the mean squared velocity at each energy in bins of 0.005 meV, on up to eight randomly shifted k-meshes.", "BoltzTraP2 interpolated the bands from 884 k-points that symmetry leaves distinct, and misses further points near the edges by about 1 meV. The crystal's lattice planes lie up to 20.1 Å apart, so each k-point near a band edge was put on a line of 16 across the zone, at right angles to those planes. As a check, the sums were repeated with lines of half as many, and with a Fourier series that is smoother from one line to the next, each time with other random shifts. That changes the given tables of Seebeck coefficients and conductivities by 5% or less, with a coefficient's size taken as at least 86 μV/K and at most 500. Any that it changes by over 5%, or doesn't give, is null, as is an axis's coefficient wherever its conductivity is. So is any mass or power factor that rests on one, or itself changes by over 10%, or whose best doping isn't settled.", "The values without an axis are for grains of all orientations side by side. In so low a symmetry the axes are the conductivity's principal ones, which are found anew at each doping and temperature. It can conduct under 5% as well along the third as it does at best, so the coefficient there is of little use."]}, "run_times": {"this_property": ["r²SCAN+SOC single point with band energies, 2 runs (38 atoms, 16 k-points): 3.0 min (bands at 88 k-points) and 3.9 min (bands at 32 k-points) on 16 vCPUs.", "r²SCAN+SOC single point with band energies, 7 runs (38 atoms, 16 k-points): from 5.2 min to 14 min (both of those: bands at 115 k-points) on 16 vCPUs (Intel Xeon), summing to 68 min.", "BoltzTraP2, band interpolation and Boltzmann transport, 3 runs (38 atoms, 86 bands): from 1.9 min (444 irreducible k-points) to 4.7 min (884 irreducible k-points) on 4 vCPUs (AMD EPYC), summing to 11 min.", "Together these used 21 vCPU-hours."]}}